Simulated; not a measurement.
{"formula": "Cs2S2O8", "space_group": "P2_1/c", "property": "band gap under pressure", "method": {"name": "r²SCAN, from cells of slightly less and more volume with the shape and atoms relaxed, at 0 K", "program": "dft", "known_error": "In our tests of r²SCAN on nine mostly stiff crystals without moments, the gap's dE/d ln V was on average 1.0 eV from the measured one and its dE/dP 7 meV per GPa, though a soft crystal's error per GPa can be many times that."}, "notes": ["The remaining notes are on the crystal's structure and ground state.", "The gap in r²SCAN is typically 20 to 30% too narrow, by our tests."], "caution": "Some of these results are doubtful; see the notes after them.", "structure": {"cell": {"a": 6.466, "b": 8.428, "c": 9.923, "beta": 125.42}, "sites": [["Cs", "4e", 0.0871, 0.1232, 0.354], ["S", "4e", 0.4256, 0.6353, 0.6343], ["O", "4e", 0.2536, 0.5766, 0.6707], ["O", "4e", 0.3097, 0.1448, 0.7264], ["O", "4e", 0.3374, 0.7286, 0.025], ["O", "4e", 0.4117, 0.0184, 0.0231]], "relaxed_in": "r²SCAN", "starting_structure": "a calculated one from the Materials Project"}, "values": {"gap_slope_with_pressure_meV_per_GPa": -2.0, "gap_slope_with_log_volume_eV": 0.03, "least_direct_gap_slope_with_log_volume_eV": 0.05, "hydrostatic_bulk_modulus_GPa": 15.9}, "ground_state": {"method": "r²SCAN", "program": "dft", "energy_above_hull_meV_per_atom": 66, "band_gap_eV": 4.58, "magnetic_order": "none"}, "notes_on_the_results": {"notes": ["With 2% less and more volume (steps of 0.02 in ln V), and the shape and atoms relaxed, the pressure changes by +0.35 and −0.29 GPa, which is a bulk modulus of 15.9 GPa. Each 1% of volume changes a by 0.11%, b by 0.67% and c by 0.07%, and the angles too.", "The r²SCAN gap changes by +1 meV when squeezed and by +2 meV when stretched, so dE/d ln V is 0.03 eV and dE/dP is −2.0 meV per GPa. The two sides differ, so that slope is rough.", "The least direct gap changes by 0 meV when squeezed and by +2 meV when stretched, so its dE/d ln V is 0.05 eV and its dE/dP is −3.5 meV per GPa. The two sides differ, so that slope is rough.", "A slope of under 1 eV in the volume is within the method's error, so even its sign is unsure.", "The remaining notes are on the crystal's structure and ground state.", "Learned potentials relaxed some other structures of this formula and put them higher, and DFT didn't calculate them, so one may still be lower."]}, "run_times": {"this_property": ["r²SCAN relaxation in a fixed cell, 9 runs (24 atoms, 90 k-points): from 24 s (5 steps) to 50 s (7 steps) on 16 vCPUs (AMD EPYC), summing to 4.9 min.", "r²SCAN single point with band energies, 3 runs (24 atoms, 24 k-points): from 12 s (bands at 38 k-points) to 14 s (bands at 58 k-points) on 16 vCPUs (AMD EPYC), summing to 39 s.", "Together these used 89 vCPU-minutes."]}}